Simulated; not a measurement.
{"formula": "K3TaI2Cl6", "space_group": "C2/m", "property": "orbital make-up of the electronic states", "method": {"name": "r²SCAN+rVV10, with Löwdin's projections of the states", "program": "our DFT code", "known_error": "In our tests on 61 crystals, our DFT code and VASP agreed within 0.05 eV on a centre and 1 point on a share nine times in ten, but another choice of orbitals often changes a share by 10 to 60% of itself, and typically moves a centre by 0.1 eV, or by 0.3 for an early metal's d and 0.7 for a metal's p."}, "notes": ["Our DFT code projects the states on free atoms' orbitals, made orthogonal by Löwdin's method, and our own script averages over energy, so counts and shares are approximate.", "A shell's centre is the mean energy of the middle 80% of its filled states, over all its element's atoms, and its marks are the means around their 10% and 90% points. Its count includes its share of the bonds, so a formally empty shell has one too.", "Energies are from the valence-band top, and states are counted down to −17 eV. A shell may have gaps between its marks, so its centre is a mean and needn't be a level. Weight in a distant band can pull a mark far out, and the centre too.", "The shares of the highest filled and the lowest empty state are means over any states that are degenerate with them. Those within 0.3 eV can differ, since a flatter band nearby can outweigh that state.", "The rest of the states lies in shells that aren't named, such as most elements' outer s, or in no orbital, as between the atoms. Most metals' empty p shells aren't projected on, so their neighbours' counts and shares take in part of that weight.", "These states are calculated without spin–orbit coupling, which would split I 5p and Ta 5d.", "The remaining notes are on the crystal's structure and ground state.", "The gap of a halide in r²SCAN+rVV10 is typically 25 to 35% too narrow, by our tests.", "With spin–orbit coupling a gap in r²SCAN+rVV10 is usually too narrow, so it needn't be nearer the real one than the gap without."], "values": {"filled_shells": {"K 3p": {"electrons_per_atom": 6.0, "centre_eV": -12.86, "lower_mark_eV": -12.9, "upper_mark_eV": -12.8}, "Ta 5d": {"electrons_per_atom": 3.2, "centre_eV": null, "lower_mark_eV": null, "upper_mark_eV": -3.9}, "I 5p": {"electrons_per_atom": 5.8, "centre_eV": -0.52, "lower_mark_eV": -0.8, "upper_mark_eV": -0.2}, "Cl 3p": {"electrons_per_atom": 5.4, "centre_eV": -3.25, "lower_mark_eV": -5.0, "upper_mark_eV": -1.9}}, "shares_within_0.3_eV_of_the_valence_band_top_percent": {"I 5p": 97, "Cl 3p": 1, "the rest": 2}, "shares_within_0.3_eV_of_the_conduction_band_bottom_percent": {"Ta 5d": 69, "Cl 3p": 25, "the rest": 5}, "shares_of_the_highest_filled_state_percent": {"I 5p": 98, "Cl 3p": 1, "the rest": 1}, "shares_of_the_lowest_empty_state_percent": {"Ta 5d": 70, "Cl 3p": 23, "the rest": 7}}, "structure": {"cell": {"a": 16.877, "b": 8.636, "c": 5.598, "beta": 89.61}, "sites": [["K", "2a", 0, 0, 0], ["K", "4f", 0.25, 0.25, 0.5], ["Ta", "2d", 0, 0.5, 0.5], ["I", "4i", 0.1968, 0, 0.0549], ["Cl", "4i", 0.3887, 0, 0.7519], ["Cl", "8j", 0.0617, 0.3055, 0.7311]], "relaxed_in": "r²SCAN+rVV10", "starting_structure": "a calculated one from the Alexandria database"}, "ground_state": {"method": "r²SCAN+rVV10", "program": "our DFT code", "energy_above_hull_meV_per_atom": 60, "magnetic_order": "none"}, "notes_on_the_results": {"notes": ["Part of Ta 5d lies far down, among the s bands, which pull its lower mark down to −13.6 eV, and can pull its centre too, which comes out at −5.34 eV, so neither is given as a value.", "The highest energy at which K 3p holds most of the states is −12.74 eV, and the next band begins 2.00 eV above that."]}, "run_times": {"this_property": ["Our DFT code, r²SCAN+rVV10 single point with density of states (12 atoms, 80 k-points, 640-point k-mesh for the density of states): 75 s on 16 vCPUs (Intel Xeon)."]}}